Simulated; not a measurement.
{"formula": "Pd6CuGa", "space_group": "P4/mmm", "property": "Bader charges", "method": {"name": "r²SCAN, with Bader's analysis of the density", "program": "our DFT code", "known_error": "In our tests on over 100 crystals, our DFT code's and VASP's mean charges of an element differed by 0.01 e in the median, and by about 0.3 e at most, in perchlorates, where our DFT code's match a calculation with all the electrons."}, "notes": ["A Bader charge is not an oxidation state: in a salt it's usually smaller, and in an alloy it also counts how the atoms share the space.", "Our own script averages the atoms' charges, and gives any maximum of the density on a bond between two like atoms of a non-metal or metalloid to those atoms.", "Electrons between the atoms, as in an electride, count as an atom's unless the density has a maximum there."], "structure": {"cell": {"a": 5.46, "c": 3.863}, "sites": [["Pd", "2e", 0, 0.5, 0.5], ["Pd", "4j", 0.2505, 0.2505, 0], ["Cu", "1b", 0, 0, 0.5], ["Ga", "1d", 0.5, 0.5, 0.5]], "relaxed_in": "r²SCAN", "starting_structure": "a calculated one from the Alexandria database"}, "values": {"mean_charges_e": {"Pd": -0.17, "Cu": 0.31, "Ga": 0.7}, "mean_basin_volumes_Å3": {"Pd": 15.3, "Cu": 11.4, "Ga": 11.7}}, "ground_state": {"method": "r²SCAN", "program": "our DFT code", "energy_above_hull_meV_per_atom": 49, "magnetic_order": "none"}, "run_times": {"this_property": ["Our DFT code, r²SCAN single point with Bader charges (8 atoms, 784 k-points): 29 s on 4 vCPUs (Intel Xeon)."]}}